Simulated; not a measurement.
{"formula": "CuPtAsO6", "space_group": "P-31c", "property": "magnetic moments under pressure", "method": {"name": "r²SCAN, from cells of slightly less and more volume with the shape and atoms relaxed, at 0 K", "program": "dft", "known_error": "In our tests of r²SCAN on three strongly magnetic metals, the net moment's fall with pressure was within 12% of the measured one in two of them, but three times too small in YFe₂, and in 29 crystals whose d ln m/d ln V was 1 or more, another meta-GGA found no magnetic order in half, and typically differed by a factor of two in the rest."}, "notes": ["The values leave out spin–orbit coupling.", "The remaining notes are on the crystal's structure and ground state.", "r²SCAN binds monovalent Cu in oxides too weakly against divalent Cu and the metal, by about 0.1 eV for each Cu atom in our test against measurement. So it makes Cu₂O unstable against CuO and Cu, though the real one is stable.", "Without a U, r²SCAN can turn an insulating oxide or halide with moments into a metal.", "r²SCAN can give a metal moments that are too large, or that the real one lacks, and can choose the wrong order."], "caution": "Some of these results are doubtful; see the notes after them.", "values": {"log_moment_slope_with_log_volume": 0.05, "hydrostatic_bulk_modulus_GPa": 153}, "structure": {"cell": {"a": 4.958, "c": 8.57}, "sites": [["Cu", "2b", 0, 0, 0], ["Pt", "2c", "1/3", "2/3", 0.25], ["As", "2d", "2/3", "1/3", 0.25], ["O", "12i", 0.0204, 0.3615, 0.6304]], "relaxed_in": "r²SCAN", "starting_structure": "a calculated one from the Alexandria database"}, "ground_state": {"method": "r²SCAN", "program": "dft", "energy_above_hull_meV_per_atom": 68, "magnetic_order": "ferromagnetic"}, "notes_on_the_results": {"notes": ["With 2% less and more volume (steps of 0.02 in ln V), and the shape and atoms relaxed, in the same magnetic order, the pressure changes by +3.24 and −2.90 GPa, which is a bulk modulus of 153 GPa. Each 1% of volume changes a by 0.20% and c by 0.60%.", "The integral of the spin density's size, which is 0.23 μB per atom, changes by −0.09% when squeezed and by +0.09% when stretched, so d ln m/d ln V is 0.05. The net moment doesn't change.", "Its elastic constants didn't settle whether the structure is mechanically stable, and these results are for it with its symmetry kept."]}, "run_times": {"this_property": ["r²SCAN relaxation in a fixed cell, 5 runs (18 atoms, 600 k-points, spin-polarised): from 23 s (1 step) to 49 s (4 steps) on 16 vCPUs (AMD EPYC), summing to 3.0 min."]}}